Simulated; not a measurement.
{"material": "Ag(111) on ZnO(10−10) (wurtzite structure)", "family": "metal films on oxides and halides", "design": {"metal": "Ag(111)", "substrate": "ZnO(10-10)"}, "interface": "Ag(111) on ZnO(10−10) (wurtzite structure)", "metal_structure": "fcc", "model": "A clean film on a clean face, at 0 K. It is strained to a common cell with at least six of its atoms to a layer, and never to a smaller one or a multiple of that, even where the two lattices match, so it usually meets the face at many different sites. The work of adhesion is the work to part them, or twice the metal's surface energy if that is less. The contact angle follows from it by the Young–Dupré equation.", "method": "r²SCAN+rVV10 with PAW at 450 eV, in the DFT code. The learned potential PET-MAD searched for the face's reconstruction and the film's placing, and DFT relaxed the lowest that it found, with the ceramic's lower half held and the film's outer layers rigid. There is no dipole correction. Each material's crystal and surface energy, and an insulator's band edges, were calculated once beforehand, and aren't among this design's timed runs.", "check_against_measurements": {"summary": "The work of adhesion was compared with published wetting, mostly read at second hand (Harding 1970, Ogino 1973, Li 1992, Gladkikh 2015, and others). Nearly all is of liquid drops, whose works were divided by 0.78, the median ratio of the liquids' measured tensions to the calculated surface energies. On 46 pairs, changes were 0.73 J/m² off, against 0.84 for predicting none, but changes of substrate alone were no better than predicting none, and Fe, Co and Ni on silica came out about 1 J/m² too low. So the least change is supported only for a change of metal. A single contact angle, fitted to all pairs, does better, at 0.60. Pairs that reacted in the laboratory were left out, though some are allowed here, such as Ti on MgO. The angle was not scored, and the height and the barrier are unchecked. Three pairs that were found later, on Y₂O₃ and BaTiO₃, were missed by 0.4 to 0.6 J/m², and leave those figures nearly as they are. Only 16 of the listed crystals were compared, so the rest are unchecked, as are films of Sb, Bi and compounds.", "properties": {"work of adhesion": {"bar": "missed, with an error in a change of 0.73 J/m² where at most 0.45 was allowed, and 73% of signs right where 80% were needed", "least_change_taken_as_resolved": "0.8 J/m²"}}, "failed": {"a work of adhesion's change between two substrates": "an error in a change of 0.68 J/m², against a bar of 0.45 and 0.60 for predicting no change"}}, "warnings": ["A barrier below about 1 eV may be no barrier at all, since r²SCAN's Fermi level stops near its own conduction edge, which lies up to 0.8 eV below HSE06's."], "work_of_adhesion_J_per_m2": 1.26, "work_to_part_J_per_m2": 1.26, "work_to_part_before_sides_relax_J_per_m2": 1.49, "work_to_part_by_PET_MAD_J_per_m2": 0.86, "contact_angle_degrees": 89, "metal_surface_energy_J_per_m2": 1.24, "ceramic_surface_energy_mean_of_both_faces_J_per_m2": 1.3, "first_layer_above_highest_ceramic_atom_angstrom": 2.28, "first_layer_to_nearest_ceramic_atom": {"Ag–Zn": {"least_angstrom": 2.63, "mean_angstrom": 2.86}, "Ag–O": {"least_angstrom": 2.31, "mean_angstrom": 2.87}}, "area_angstrom2": 100.5, "film_principal_strains": [0.0409, -0.0407], "angle_as_laid_between_film_shortest_in_plane_bond_and_face_shortest_repeat_degrees": 0.0, "k_mesh": [5, 2, 1], "electron_barrier_with_HSE06_edges_eV": 0.38, "ceramic_HSE06_gap_on_its_mesh_eV": 2.56, "barrier_range_over_the_middle_atoms_eV": 0.43, "barrier_definition": "The bulk's HSE06 conduction edge, lined up on the electrostatic potential at the slab's middle atoms, less the slab's r²SCAN+rVV10 Fermi level. The range is the span of those atoms' line-ups. That span is between single sites of a thin, relaxed slab, and isn't the mean's error. In 101 test designs the innermost atoms alone moved the mean by at most about 0.25 eV.", "bulk_HSE06_and_r2SCAN_edges_seconds_on_16_CPUs": 14, "structure_relaxed_by_PET_MAD": {"cell_angstrom": [[0.0, 5.195, 0.0], [-19.351, 0.0, 0.0], [0.0, 0.0, 26.901]], "elements": ["Zn", "Zn", "Zn", "Zn", "Zn", "Zn", "O", "O", "O", "O", "O", "O", "Zn", "Zn", "Zn", "Zn", "Zn", "Zn", "O", "O", "O", "O", "O", "O", "Zn", "Zn", "Zn", "Zn", "Zn", "Zn", "O", "O", "O", "O", "O", "O", "Zn", "Zn", "Zn", "Zn", "Zn", "Zn", "O", "O", "O", "O", "O", "O", "Zn", "Zn", "Zn", "Zn", "Zn", "Zn", "O", "O", "O", "O", "O", "O", "Zn", "Zn", "Zn", "Zn", "Zn", "Zn", "O", "O", "O", "O", "O", "O", "Ag", "Ag", "Ag", "Ag", "Ag", "Ag", "Ag", "Ag", "Ag", "Ag", "Ag", "Ag", "Ag", "Ag", "Ag", "Ag", "Ag", "Ag", "Ag", "Ag", "Ag", "Ag", "Ag", "Ag", "Ag", "Ag", "Ag", "Ag", "Ag", "Ag", "Ag", "Ag", "Ag", "Ag", "Ag", "Ag", "Ag", "Ag", "Ag", "Ag", "Ag", "Ag", "Ag", "Ag", "Ag", "Ag", "Ag", "Ag", "Ag", "Ag", "Ag", "Ag", "Ag", "Ag", "Ag", "Ag"], "positions_angstrom": [[-12.904, 0.166, 5.77], [-9.678, 0.166, 5.77], [-6.453, 0.166, 5.77], [-3.228, 0.166, 5.77], [-0.003, 0.166, 5.77], [-16.129, 0.166, 5.77], [-12.9, 1.986, 5.5], [-9.675, 1.986, 5.5], [-6.45, 1.986, 5.5], [-3.225, 1.986, 5.5], [-19.351, 1.986, 5.5], [-16.125, 1.986, 5.5], [-14.512, 2.583, 6.318], [-11.287, 2.583, 6.318], [-8.062, 2.583, 6.318], [-4.837, 2.583, 6.318], [-1.612, 2.583, 6.318], [-17.738, 2.583, 6.318], [-14.516, 4.55, 6.381], [-11.291, 4.55, 6.381], [-8.066, 4.55, 6.381], [-4.84, 4.55, 6.381], [-1.615, 4.55, 6.381], [-17.741, 4.55, 6.381], [-14.513, 0.002, 8.28], [-11.288, 0.002, 8.28], [-8.063, 0.002, 8.28], [-4.838, 0.002, 8.28], [-1.613, 0.002, 8.28], [-17.738, 0.002, 8.28], [-14.513, 1.973, 8.28], [-11.288, 1.973, 8.28], [-8.063, 1.973, 8.28], [-4.838, 1.973, 8.28], [-1.613, 1.973, 8.28], [-17.738, 1.973, 8.28], [-12.904, 2.6, 9.169], [-9.678, 2.603, 9.167], [-6.45, 2.604, 9.167], [-3.222, 2.602, 9.167], [0.002, 2.599, 9.17], [-16.127, 2.598, 9.17], [-12.899, 4.575, 9.197], [-9.674, 4.58, 9.211], [-6.451, 4.582, 9.215], [-3.227, 4.579, 9.206], [-0.001, 4.573, 9.192], [-16.126, 4.572, 9.189], [-12.924, 5.195, 11.085], [-9.692, 5.207, 11.1], [-6.449, 5.209, 11.105], [-3.208, 5.203, 11.095], [0.015, 5.189, 11.08], [-16.133, 5.185, 11.076], [-12.921, 1.974, 11.072], [-9.69, 1.986, 11.076], [-6.447, 1.988, 11.077], [-3.205, 1.981, 11.075], [0.018, 1.968, 11.07], [-16.129, 1.964, 11.068], [-14.532, 2.617, 11.98], [-11.314, 2.645, 11.942], [-8.07, 2.657, 11.931], [-4.821, 2.657, 11.927], [-1.584, 2.633, 11.958], [-17.727, 2.609, 11.986], [-14.53, 4.556, 11.956], [-11.312, 4.58, 11.98], [-8.072, 4.59, 12.006], [-4.825, 4.589, 11.998], [-1.593, 4.57, 11.969], [-17.733, 4.549, 11.95], [-20.412, 9.627, 14.257], [-19.013, 7.051, 14.291], [-23.174, 9.551, 14.246], [-21.791, 6.984, 14.348], [-25.902, 9.508, 14.242], [-24.534, 6.923, 14.385], [-28.622, 9.525, 14.243], [-27.262, 6.909, 14.398], [-31.37, 9.592, 14.251], [-29.995, 6.952, 14.365], [-34.155, 9.663, 14.258], [-32.758, 7.024, 14.314], [-36.964, 9.677, 14.257], [-35.556, 7.071, 14.269], [-20.35, 6.037, 16.664], [-18.978, 8.679, 16.643], [-23.115, 5.997, 16.69], [-21.742, 8.649, 16.661], [-25.887, 5.975, 16.707], [-24.507, 8.62, 16.677], [-28.662, 5.984, 16.7], [-27.274, 8.614, 16.681], [-31.43, 6.019, 16.673], [-30.039, 8.635, 16.666], [-34.19, 6.056, 16.649], [-32.802, 8.668, 16.65], [-36.944, 6.064, 16.642], [-35.566, 8.687, 16.638], [-20.358, 7.676, 19.048], [-18.976, 5.078, 19.048], [-23.123, 7.676, 19.048], [-21.741, 5.078, 19.048], [-25.887, 7.676, 19.048], [-24.505, 5.078, 19.048], [-28.652, 7.676, 19.048], [-27.269, 5.078, 19.048], [-31.416, 7.676, 19.048], [-30.034, 5.078, 19.048], [-34.18, 7.676, 19.048], [-32.798, 5.078, 19.048], [-36.945, 7.676, 19.048], [-35.563, 5.078, 19.048], [-20.358, 9.408, 21.401], [-18.976, 6.81, 21.401], [-23.123, 9.408, 21.401], [-21.74, 6.81, 21.401], [-25.887, 9.408, 21.401], [-24.505, 6.81, 21.401], [-28.652, 9.408, 21.401], [-27.269, 6.81, 21.401], [-31.416, 9.408, 21.401], [-30.034, 6.81, 21.401], [-34.18, 9.408, 21.401], [-32.798, 6.81, 21.401], [-36.945, 9.408, 21.401], [-35.563, 6.81, 21.401]]}, "structure_relaxed_by_DFT": {"cell_angstrom": [[0.0, 5.195, 0.0], [-19.351, 0.0, 0.0], [0.0, 0.0, 26.901]], "elements": ["Zn", "Zn", "Zn", "Zn", "Zn", "Zn", "O", "O", "O", "O", "O", "O", "Zn", "Zn", "Zn", "Zn", "Zn", "Zn", "O", "O", "O", "O", "O", "O", "Zn", "Zn", "Zn", "Zn", "Zn", "Zn", "O", "O", "O", "O", "O", "O", "Zn", "Zn", "Zn", "Zn", "Zn", "Zn", "O", "O", "O", "O", "O", "O", "Zn", "Zn", "Zn", "Zn", "Zn", "Zn", "O", "O", "O", "O", "O", "O", "Zn", "Zn", "Zn", "Zn", "Zn", "Zn", "O", "O", "O", "O", "O", "O", "Ag", "Ag", "Ag", "Ag", "Ag", "Ag", "Ag", "Ag", "Ag", "Ag", "Ag", "Ag", "Ag", "Ag", "Ag", "Ag", "Ag", "Ag", "Ag", "Ag", "Ag", "Ag", "Ag", "Ag", "Ag", "Ag", "Ag", "Ag", "Ag", "Ag", "Ag", "Ag", "Ag", "Ag", "Ag", "Ag", "Ag", "Ag", "Ag", "Ag", "Ag", "Ag", "Ag", "Ag", "Ag", "Ag", "Ag", "Ag", "Ag", "Ag", "Ag", "Ag", "Ag", "Ag", "Ag", "Ag"], "positions_angstrom": [[-12.904, 0.166, 5.77], [-9.678, 0.166, 5.77], [-6.453, 0.166, 5.77], [-3.228, 0.166, 5.77], [-0.003, 0.166, 5.77], [-16.129, 0.166, 5.77], [-12.9, 1.986, 5.5], [-9.675, 1.986, 5.5], [-6.45, 1.986, 5.5], [-3.225, 1.986, 5.5], [-19.351, 1.986, 5.5], [-16.125, 1.986, 5.5], [-14.512, 2.583, 6.318], [-11.287, 2.583, 6.318], [-8.062, 2.583, 6.318], [-4.837, 2.583, 6.318], [-1.612, 2.583, 6.318], [-17.738, 2.583, 6.318], [-14.516, 4.55, 6.381], [-11.291, 4.55, 6.381], [-8.066, 4.55, 6.381], [-4.84, 4.55, 6.381], [-1.615, 4.55, 6.381], [-17.741, 4.55, 6.381], [-14.513, 0.002, 8.28], [-11.288, 0.002, 8.28], [-8.063, 0.002, 8.28], [-4.838, 0.002, 8.28], [-1.613, 0.002, 8.28], [-17.738, 0.002, 8.28], [-14.513, 1.973, 8.28], [-11.288, 1.973, 8.28], [-8.063, 1.973, 8.28], [-4.838, 1.973, 8.28], [-1.613, 1.973, 8.28], [-17.738, 1.973, 8.28], [-12.906, 2.593, 9.178], [-9.679, 2.6, 9.172], [-6.449, 2.603, 9.17], [-3.22, 2.598, 9.175], [0.004, 2.591, 9.178], [-16.127, 2.59, 9.177], [-12.9, 4.566, 9.177], [-9.675, 4.576, 9.195], [-6.451, 4.579, 9.202], [-3.227, 4.572, 9.189], [-0.001, 4.563, 9.172], [-16.126, 4.56, 9.166], [-12.923, 5.174, 11.077], [-9.691, 5.197, 11.098], [-6.448, 5.203, 11.107], [-3.206, 5.189, 11.091], [0.017, 5.166, 11.071], [-16.131, 5.158, 11.065], [-12.929, 1.95, 11.06], [-9.695, 1.974, 11.065], [-6.446, 1.98, 11.064], [-3.199, 1.966, 11.065], [0.024, 1.942, 11.056], [-16.131, 1.933, 11.049], [-14.546, 2.581, 11.979], [-11.328, 2.622, 11.93], [-8.074, 2.654, 11.901], [-4.814, 2.646, 11.908], [-1.569, 2.605, 11.952], [-17.721, 2.573, 11.987], [-14.528, 4.514, 11.929], [-11.311, 4.549, 11.956], [-8.071, 4.575, 11.991], [-4.823, 4.568, 11.98], [-1.591, 4.534, 11.943], [-17.732, 4.507, 11.925], [-20.411, 9.642, 14.235], [-19.016, 7.06, 14.266], [-23.171, 9.551, 14.232], [-21.791, 6.988, 14.321], [-25.898, 9.486, 14.234], [-24.532, 6.911, 14.345], [-28.62, 9.518, 14.231], [-27.259, 6.894, 14.348], [-31.365, 9.609, 14.235], [-29.993, 6.956, 14.333], [-34.15, 9.682, 14.236], [-32.753, 7.036, 14.289], [-36.963, 9.696, 14.235], [-35.554, 7.081, 14.242], [-20.35, 6.042, 16.608], [-18.975, 8.685, 16.59], [-23.117, 5.997, 16.626], [-21.737, 8.652, 16.606], [-25.888, 5.97, 16.634], [-24.503, 8.614, 16.617], [-28.658, 5.983, 16.63], [-27.273, 8.606, 16.62], [-31.428, 6.025, 16.616], [-30.041, 8.636, 16.611], [-34.189, 6.064, 16.595], [-32.805, 8.675, 16.596], [-36.943, 6.072, 16.59], [-35.566, 8.694, 16.583], [-20.36, 7.672, 18.939], [-18.978, 5.075, 18.939], [-23.124, 7.672, 18.939], [-21.742, 5.075, 18.939], [-25.889, 7.672, 18.939], [-24.507, 5.075, 18.939], [-28.653, 7.672, 18.939], [-27.271, 5.075, 18.939], [-31.418, 7.672, 18.939], [-30.036, 5.075, 18.939], [-34.182, 7.672, 18.939], [-32.8, 5.075, 18.939], [-36.946, 7.672, 18.939], [-35.564, 5.075, 18.939], [-20.36, 9.404, 21.292], [-18.978, 6.806, 21.292], [-23.124, 9.404, 21.292], [-21.742, 6.806, 21.292], [-25.889, 9.404, 21.292], [-24.507, 6.806, 21.292], [-28.653, 9.404, 21.292], [-27.271, 6.806, 21.292], [-31.418, 9.404, 21.292], [-30.035, 6.806, 21.292], [-34.182, 9.404, 21.292], [-32.8, 6.806, 21.292], [-36.946, 9.404, 21.292], [-35.564, 6.806, 21.292]]}, "run_times": ["search of a film's placings with PET-MAD (128 atoms): 53 s on 16 vCPUs (Intel Xeon).", "r²SCAN+rVV10 relaxation of a slab, 5 runs (56 to 128 atoms): 81 to 266 s each on 16 vCPUs (AMD EPYC, Intel Xeon).", "r²SCAN+rVV10 levels of a slab (128 atoms): 213 s on 16 vCPUs (AMD EPYC)."]}